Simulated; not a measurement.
{"formula": "Y2RhIrZn", "space_group": "Imm2", "property": "orbital make-up of the electronic states", "method": {"name": "r²SCAN, with Löwdin's projections of the states", "program": "our DFT code", "known_error": "In our tests on 61 crystals, our DFT code and VASP agreed within 0.05 eV on a centre and 1 point on a share nine times in ten, but another choice of orbitals often changes a share by 10 to 60% of itself, and typically moves a centre by 0.1 eV, or by 0.3 for an early metal's d and 0.7 for a metal's p."}, "notes": ["Our DFT code projects the states on free atoms' orbitals, made orthogonal by Löwdin's method, and our own script averages over energy, so counts and shares are approximate.", "A shell's centre is the mean energy of the middle 80% of its filled states, over all its element's atoms, and its marks are the means around their 10% and 90% points. Its count includes its share of the bonds, so a formally empty shell has one too.", "In our tests against measurement (in arXiv:1505.05245 and arXiv:2007.11150), r²SCAN put the d states of Zn and Cd 1.6 to 3.2 eV too high.", "Energies are from the Fermi level, and states are counted down to −12 eV, or −17 for Y 4d and Zn 3d. A shell may have gaps between its marks, so its centre is a mean and needn't be a level. Weight in a distant band can pull a mark far out, and the centre too.", "Densities of states are of both spins, and are converged to about 5%, except beside narrow peaks and in dips. Those at the Fermi level are averaged over about 0.1 eV, so beside a steep edge they take in its tail.", "The rest of the states lies in shells that aren't named, such as most elements' outer s, or in no orbital, as between the atoms. Most metals' empty p shells aren't projected on, so their neighbours' counts and shares take in part of that weight.", "The d shell of Y is wide enough to take in part of the neighbours' states, so its weight in the filled states and at the Fermi level can be too high.", "These states are calculated without spin–orbit coupling, which would split Ir 5d."], "values": {"filled_shells": {"Y 4d": {"electrons_per_atom": 2.0, "centre_eV": -2.55, "lower_mark_eV": -4.8, "upper_mark_eV": -0.5}, "Rh 4d": {"electrons_per_atom": 8.5, "centre_eV": -2.38, "lower_mark_eV": -3.7, "upper_mark_eV": -1.1}, "Ir 5d": {"electrons_per_atom": 8.2, "centre_eV": -2.54, "lower_mark_eV": -3.8, "upper_mark_eV": -1.2}, "Zn 3d": {"electrons_per_atom": 9.9, "centre_eV": -7.22, "lower_mark_eV": -7.3, "upper_mark_eV": -7.0}}, "states_at_the_fermi_level_per_eV_per_atom": 0.48, "mean_states_per_eV_per_atom_in_ranges_from_the_fermi_level": {"−1.5 to 0 eV": 0.62, "−0.3 to 0 eV": 0.5, "0 to 0.3 eV": 0.42, "0 to 1.5 eV": 0.64}, "shares_at_the_fermi_level_percent": {"Y 4d": 43, "Rh 4d": 13, "Ir 5d": 13, "Zn 3d": 1, "the rest": 31}, "states_at_the_fermi_level_per_eV_per_atom_of_its_element": {"Y 4d": 0.51, "Rh 4d": 0.32, "Ir 5d": 0.31, "Zn 3d": 0.013}}, "structure": {"cell": {"a": 4.108, "b": 8.245, "c": 5.858}, "sites": [["Y", "4d", 0, 0.2978, 0], ["Rh", "2a", 0, 0, 0.2608], ["Ir", "2a", 0, 0, 0.7306], ["Zn", "2b", 0, 0.5, 0.4961]], "relaxed_in": "r²SCAN", "starting_structure": "a calculated one from the Open Quantum Materials Database"}, "ground_state": {"method": "r²SCAN", "program": "our DFT code", "energy_above_hull_meV_per_atom": 0, "magnetic_order": "none"}, "notes_on_the_results": {"notes": ["Within 1.5 eV of the Fermi level the density of states, per eV and atom and averaged over about 0.1 eV, is highest (0.94) at the lower end of that range. Within 1.5 eV of the Fermi level it is lowest (0.40) at +0.25 eV."]}, "run_times": {"this_property": ["Our DFT code, r²SCAN single point with density of states (5 atoms, 11×11×11 k-mesh, 20×20×20 k-mesh for the density of states): 49 s on 16 vCPUs (AMD EPYC)."]}}